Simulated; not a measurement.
{"formula": "CeVI6", "space_group": "P-31m", "property": "Bader charges", "method": {"name": "r²SCAN+U+rVV10 (U = 1 eV on V), with Bader's analysis of the density", "program": "our DFT code", "known_error": "In our tests on over 100 crystals, our DFT code's and VASP's mean charges of an element differed by 0.01 e in the median, and by about 0.3 e at most, in perchlorates, where our DFT code's match a calculation with all the electrons."}, "notes": ["A Bader charge is not an oxidation state: in a salt it's usually smaller, and in an alloy it also counts how the atoms share the space.", "Our own script averages the atoms' charges, and gives any maximum of the density on a bond between two like atoms of a non-metal or metalloid to those atoms.", "The values leave out spin–orbit coupling.", "The remaining notes are on the crystal's structure and ground state.", "r²SCAN leaves the 4f electron of trivalent Ce at the Fermi level, which can make an insulator a metal. A partly filled 4f shell has several states in r²SCAN, and a calculation can end in one that is up to 0.1 eV per atom above the lowest.", "Beside the open 4f shell of trivalent Ce, Eu or Yb, the gap in r²SCAN+U+rVV10 usually opens at the 4f levels, and was 4 to 8 times too narrow in our tests on five oxides.", "r²SCAN+U+rVV10 can choose the wrong magnetic order, or give one to a crystal that really has none."], "structure": {"cell": {"a": 7.248, "c": 7.088}, "sites": [["Ce", "1a", 0, 0, 0], ["V", "1b", 0, 0, 0.5], ["I", "6k", 0.3234, 0, 0.2691]], "relaxed_in": "r²SCAN+U+rVV10 (U = 1 eV on V)", "starting_structure": "a calculated one from the Alexandria database"}, "values": {"mean_charges_e": {"Ce": 1.82, "V": 1.25, "I": -0.51}, "mean_basin_volumes_Å3": {"Ce": 20.3, "V": 12.9, "I": 47.8}}, "ground_state": {"method": "r²SCAN+U+rVV10", "program": "our DFT code", "energy_above_hull_meV_per_atom": 53, "magnetic_order": "ferromagnetic"}, "notes_on_the_results": {"notes": ["The remaining notes are on the crystal's structure and ground state.", "The crystal's relaxation began in space group C2/m with 8 atoms in the primitive cell, and ended within 0.03 Å of the higher symmetry of space group P-31m."]}, "run_times": {"this_property": ["Our DFT code, r²SCAN+U+rVV10 single point with Bader charges (8 atoms, 128 k-points, spin-polarised): 2.1 min on 16 vCPUs (Intel Xeon)."]}}